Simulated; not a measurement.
{"formula": "ZnS", "space_group": "F-43m", "property": "the optical frequencies, with the atoms that move in each", "method": {"name": "lattice dynamics at Γ, starting from the crystal as relaxed in optB88-vdW", "program": "VASP 6.6.1", "run_in": "optB88-vdW", "as_run": ["VASP calculated the vibrations at Γ from displacements in optB88-vdW, for the relaxed crystal."], "in_general": "The harmonic frequencies at the zone centre of the primitive cell are calculated in the ground state's own method and magnetic order, for a metal or an insulator. They leave out the longitudinal shift, anharmonicity and the rest of the zone, so they can't show that a crystal is stable. Against 15 or more crystals' measurements, r²SCAN's and HSE06's highest frequency was typically 2 or 3% off, more if soft. Our DFT code gives the force constants, or VASP the forces on displaced atoms, from which our own scripts take them. The scripts impose the crystal's symmetry and the acoustic sum rule, and find the modes."}, "notes": ["VASP calculated the vibrations at Γ from displacements in optB88-vdW, for the relaxed crystal."], "structure": {"cell": {"a": 5.433}, "sites": [["Zn", "4a", 0, 0, 0], ["S", "4c", 0.25, 0.25, 0.25]], "relaxed_in": "optB88-vdW", "starting_structure": "a measured one from the Crystallography Open Database"}, "values": {"lowest_optical_vibration_at_Γ_in_cm⁻¹": 265, "highest_vibration_at_Γ_without_the_longitudinal_shift_in_cm⁻¹": 265}, "notes_on_the_results": {"notes": ["Optical vibrations at Γ in cm⁻¹: 265 (×3). Its kinetic energy is 67% S and 33% Zn. In a polar crystal these are the transverse frequencies.", "Each element's frequency in cm⁻¹, if one of its atoms moved in every primitive cell, all in step, with the other atoms held, as a root mean square over sites and directions: Zn 152 and S 217. That leaves out the forces between an atom and its own copies, the nearest 3.8 Å away, so an atom that moved alone could be far faster. The root mean square of all the frequencies at Γ, with the three acoustic ones as zero, is 187 cm⁻¹."]}, "run_times": {"this_calculation": ["VASP, optB88-vdW forces in one displaced cell for Γ phonons, 2 runs (2 atoms, 7×7×7 k-mesh): 15 to 22 s each on 16 vCPUs."]}}